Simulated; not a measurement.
{"material": "amorphous Si₈₆Ba₁₄ oxynitride with 83% N", "family": "silicate glasses and oxynitrides", "design": {"base": "Si", "second": "Ba", "second_percent": 14, "third": null, "third_percent": 0, "fourth": null, "fourth_percent": 0, "nitrogen": 83}, "nominal_atomic_percent": {"Ba": 6.05, "N": 47.14, "O": 9.65, "Si": 37.16}, "method": "One cell of this glass, which learned potentials quenched from the melt and DFT then relaxed. One cell's values scatter about the glass's. Springs kept the hot anions from pairing. So fast a quench leaves more disorder than a real glass has, and the composition may really crystallise or unmix. VASP then calculated the cells in r²SCAN+rVV10 at one k-point, without spin. A cell counts as relaxed if no force is over 0.15 eV/Å. A learned potential proposes how the ions follow a strain or a field, and directions in which it slides are pinned. That can leave one cell's modulus a fifth too high. The moduli are Voigt's averages, an upper bound. Neighbours are counted within 1.32 times the cation's usual distance to its three nearest anions, and their means are over the cations. The mean bond length averages each kind of bond's median. The formation energy is from the elements' crystals and molecules, whose runs had their own cutoff and k-meshes, with no correction. The electrons' responses are plain r²SCAN's. The spectrum is of independent electrons on a finer mesh, with the empty bands raised by HSE06's shift. Tauc's line is fitted where α is 30,000 to 200,000 per cm, and no gap is given where it ends well below the cells' lowest transitions. The index is at 633 nm, from ε∞ in a finite field, with that spectrum's dispersion.", "check_against_measurements": {"summary": "Against measurements on dense films and bulk glasses of oxides and oxynitrides, this method's mean error, and its root-mean-square error in a change, were: density 1% low and 5% (45 cases); Young's modulus 18% low and 21% (29 cases); index 1% high and 3% (34 cases); dielectric constant κ 3% low and 37% (76 cases); Tauc gap 13% low and 23% (31 cases, and 1 with no value). Over amorphous materials of all sorts, they were 1% high and 2% for 50 bond lengths, and 1% high and 13% for 53 coordination numbers. No formation energy or thermal conductivity was compared.", "properties": {"density": {"bar": "met", "least_change_taken_as_resolved": "12%"}, "Young's modulus": {"bar": "missed, with an error in a change of 21% (23% among films), against a bar of 11% and 64% for predicting no change", "least_change_taken_as_resolved": "26%"}, "refractive index": {"bar": "missed, with an error in a change of 4.1% among films, against a bar of 3.5% and 19% for predicting no change", "least_change_taken_as_resolved": "7%"}, "dielectric constant κ": {"bar": "missed, with an error in a change of 37% (45% among films), against a bar of 15% and 90% for predicting no change", "least_change_taken_as_resolved": "57%"}, "Tauc gap": {"bar": "missed, with an error in a change of 23%, against a bar of 9% and 39% for predicting no change", "least_change_taken_as_resolved": "26%"}, "mean bond length": {"bar": "missed, with an error in a change of 2.7% among films, against a bar of 2% and 22% for predicting no change", "least_change_taken_as_resolved": "4%"}, "mean coordination number": {"bar": "missed, with an error in a change of 13% (15% among films), against a bar of 10% and 69% for predicting no change", "least_change_taken_as_resolved": "17%"}}}, "atoms_in_the_cell": {"Ba": 6, "N": 46, "O": 9, "Si": 36}, "density_g_per_cm3": 3.718, "youngs_modulus_gpa": 204.004, "mean_coordination": 4.667, "mean_bond_length_angstrom": 2.06, "formation_energy_ev_per_atom": -1.417, "bulk_modulus_gpa": 134.32, "shear_modulus_gpa": 81.806, "failures": [], "structure_from_the_learned_potential": {"cubic_cell_side_angstrom": 10.537, "positions_angstrom": {"Ba": [[10.426, 3.07, 6.738], [1.215, 4.313, 2.998], [5.169, 9.297, 5.689], [7.934, 5.363, 1.473], [10.117, 6.057, 8.953], [5.803, 9.678, 2.15]], "N": [[9.137, 3.179, 2.054], [2.461, 8.099, 1.473], [1.819, 7.094, 4.096], [4.457, 0.869, 3.935], [5.94, 10.085, 8.244], [6.07, 3.115, 9.904], [5.531, 5.431, 0.611], [6.177, 6.223, 5.729], [9.276, 1.728, 4.465], [5.107, 8.244, 10.488], [6.936, 1.82, 3.46], [5.878, 5.408, 3.395], [4.562, 1.974, 8.262], [8.957, 3.639, 9.762], [2.786, 9.045, 9.188], [0.33, 5.476, 5.608], [3.411, 6.467, 9.806], [0.446, 0.309, 5.859], [8.579, 6.738, 4.132], [7.907, 4.023, 4.751], [3.439, 5.374, 5.311], [7.169, 4.098, 7.479], [7.402, 1.441, 8.835], [8.824, 10.285, 7.709], [0.747, 2.561, 0.545], [1.83, 1.391, 8.811], [7.879, 9.643, 4.223], [4.228, 4.676, 7.984], [2.127, 9.886, 4.094], [0.662, 9.277, 8.09], [4.455, 7.665, 3.783], [2.796, 1.192, 1.808], [10.346, 8.309, 5.602], [7.143, 1.384, 6.054], [3.429, 3.166, 10.428], [1.71, 2.046, 4.195], [5.229, 3.276, 5.378], [10.258, 7.826, 0.304], [6.083, 7.016, 8.488], [0.992, 10.195, 0.388], [2.539, 3.094, 6.709], [7.712, 9.348, 10.089], [4.719, 3.175, 2.344], [8.556, 6.557, 6.96], [2.083, 6.602, 7.431], [10.429, 8.68, 2.871]], "O": [[2.558, 8.78, 6.334], [9.207, 1.035, 0.086], [5.039, 0.941, 0.319], [8.006, 6.807, 10.159], [3.23, 0.495, 6.551], [3.395, 5.651, 2.346], [0.162, 0.74, 2.575], [8.014, 8.172, 1.923], [1.624, 4.341, 9.041]], "Si": [[10.138, 9.627, 6.784], [7.249, 5.631, 4.465], [8.362, 2.832, 3.478], [7.832, 0.743, 4.539], [1.858, 2.875, 9.823], [1.157, 1.051, 1.337], [8.503, 0.183, 9.453], [3.879, 3.99, 6.278], [9.525, 2.651, 0.49], [3.086, 7.231, 2.895], [7.261, 0.437, 7.431], [4.885, 4.911, 2.044], [4.619, 3.478, 9.159], [6.986, 6.07, 7.267], [2.836, 0.928, 3.53], [8.748, 8.388, 3.408], [2.832, 5.508, 8.551], [6.838, 3.218, 5.998], [1.509, 10.24, 9.309], [3.037, 1.76, 7.545], [0.305, 1.123, 4.198], [5.285, 2.325, 3.818], [2.068, 10.268, 5.754], [1.889, 6.16, 5.627], [8.618, 8.087, 0.348], [0.925, 8.542, 4.194], [5.184, 6.512, 9.962], [9.592, 6.665, 5.641], [5.682, 1.285, 9.342], [4.064, 2.129, 1.113], [6.268, 8.678, 9.224], [2.06, 8.279, 7.811], [0.734, 8.677, 1.292], [4.845, 6.202, 4.591], [7.497, 3.274, 9.01], [3.353, 8.058, 10.46]]}}, "structure_relaxed_by_dft": {"cubic_cell_side_angstrom": 10.542, "positions_angstrom": {"Ba": [[10.45, 3.06, 6.757], [1.215, 4.306, 2.993], [5.178, 9.306, 5.693], [7.938, 5.382, 1.475], [10.113, 6.064, 8.929], [5.812, 9.689, 2.15]], "N": [[9.137, 3.201, 2.054], [2.46, 8.122, 1.478], [1.807, 7.084, 4.095], [4.463, 0.868, 3.929], [5.962, 10.079, 8.222], [6.076, 3.125, 9.9], [5.54, 5.429, 0.606], [6.174, 6.218, 5.726], [9.284, 1.73, 4.462], [5.114, 8.246, 10.488], [6.943, 1.824, 3.467], [5.877, 5.431, 3.385], [4.558, 1.965, 8.283], [8.973, 3.642, 9.758], [2.785, 9.05, 9.203], [0.323, 5.485, 5.645], [3.412, 6.471, 9.824], [0.451, 0.302, 5.849], [8.58, 6.745, 4.133], [7.908, 4.031, 4.747], [3.439, 5.376, 5.318], [7.187, 4.107, 7.477], [7.411, 1.444, 8.85], [8.85, 10.306, 7.719], [0.741, 2.557, 0.544], [1.823, 1.391, 8.808], [7.877, 9.644, 4.224], [4.231, 4.681, 7.987], [2.142, 9.879, 4.097], [0.672, 9.273, 8.081], [4.445, 7.673, 3.793], [2.795, 1.175, 1.804], [10.343, 8.312, 5.6], [7.15, 1.383, 6.066], [3.421, 3.161, 10.437], [1.717, 2.047, 4.204], [5.239, 3.274, 5.377], [10.261, 7.802, 0.311], [6.081, 7.021, 8.49], [0.962, 10.198, 0.376], [2.557, 3.087, 6.711], [7.717, 9.35, 10.096], [4.713, 3.18, 2.352], [8.545, 6.598, 6.963], [2.088, 6.604, 7.444], [10.426, 8.679, 2.868]], "O": [[2.57, 8.769, 6.336], [9.191, 1.044, 0.111], [5.066, 0.953, 0.338], [7.999, 6.802, 10.15], [3.238, 0.483, 6.559], [3.396, 5.663, 2.34], [0.177, 0.739, 2.584], [8.012, 8.163, 1.919], [1.622, 4.347, 9.046]], "Si": [[10.152, 9.632, 6.783], [7.246, 5.634, 4.461], [8.368, 2.839, 3.481], [7.84, 0.745, 4.544], [1.851, 2.873, 9.829], [1.156, 1.043, 1.329], [8.514, 0.178, 9.472], [3.894, 3.993, 6.284], [9.527, 2.66, 0.494], [3.077, 7.241, 2.899], [7.274, 0.441, 7.445], [4.885, 4.915, 2.04], [4.615, 3.486, 9.171], [6.979, 6.085, 7.265], [2.836, 0.926, 3.534], [8.75, 8.389, 3.405], [2.836, 5.513, 8.565], [6.849, 3.218, 5.999], [1.502, 10.242, 9.308], [3.044, 1.75, 7.551], [0.307, 1.129, 4.206], [5.288, 2.327, 3.819], [2.078, 10.259, 5.758], [1.89, 6.162, 5.635], [8.616, 8.085, 0.338], [0.919, 8.541, 4.189], [5.189, 6.516, 9.966], [9.589, 6.673, 5.644], [5.699, 1.319, 9.362], [4.059, 2.129, 1.123], [6.269, 8.686, 9.219], [2.076, 8.281, 7.819], [0.725, 8.684, 1.287], [4.838, 6.206, 4.591], [7.505, 3.289, 9.013], [3.357, 8.068, 10.473]]}}, "run_times": ["melt and quench on the learned potential PET-MAD-S 1.6 (with VASP's single points, to correct its pressure), 6 runs (97 to 102 atoms): 5,906 to 9,650 s each on 4 vCPUs (AMD EPYC, Intel Xeon).", "r²SCAN+rVV10 relaxation in VASP, 6 runs (97 to 102 atoms): 317 to 1,073 s each on 16 vCPUs (AMD EPYC, Intel Xeon).", "r²SCAN response to a field in VASP, 4 runs (97 to 102 atoms): 620 to 1,733 s each on 16 vCPUs (AMD EPYC, Intel Xeon).", "r²SCAN+rVV10 force constants in VASP, 4 runs (97 to 102 atoms): 595 to 760 s each on 16 vCPUs (AMD EPYC).", "r²SCAN+rVV10 elastic constants in VASP, 6 runs (97 to 102 atoms): 777 to 1,503 s each on 16 vCPUs (AMD EPYC, Intel Xeon).", "HSE06 levels in VASP, 4 runs (97 to 102 atoms): 122 to 231 s each on 16 vCPUs (AMD EPYC, Intel Xeon).", "r²SCAN optical spectrum in VASP, 4 runs (97 to 102 atoms): 420 to 964 s each on 16 vCPUs (AMD EPYC, Intel Xeon)."]}